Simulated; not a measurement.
{"formula": "Y4Pt5Zn", "space_group": "C2/m", "property": "relaxed structure and formation energy", "method": {"name": "r²SCAN", "program": "our DFT code", "known_error": "On alloys and other crystals with few anions or none in our tests, it missed measured formation enthalpies by 0.05 eV per atom and volumes by 1.5% on average. Its competing phases and elements may have used any of our builds. Put on one zero, their energies agreed within 0.13 meV per atom in nine of ten, but about one magnetic run in fifty ended in another state."}, "notes": ["A learned potential took the relaxation's first steps, and DFT finished it. No distortion of lower symmetry was looked for, except any that an order of spins or orbitals brings, so the crystal may be unstable against one.", "The values with spin–orbit coupling rest on a further run, with no atom moved. All the others leave it out. In our tests on six compounds, our DFT code and VASP differed by 0.01 eV per atom on average in the coupling's effect on the formation energy.", "The hull is built from a list of measured and predicted phases of these elements, in the same method. Most of those were relaxed by a learned potential and then loosely by DFT, which in a few left the potential's cell as it was.", "In our tests the cohesive energies of 22 transition metals missed by 0.4 eV per atom on average, and a compound carries its elements' errors in proportion.", "The states at the Fermi level are averaged over about 0.1 eV.", "A label such as Y1 counts that element's sites, in the structure's order.", "The formation energy is relative to hcp Y (ferromagnetic in r²SCAN, unlike the real metal; the moments lower that metal by about 40 meV per Y atom), fcc Pt and hcp Zn.", "Our list of phases has no other structure of this formula, so none was compared."], "structure": {"cell": {"a": 17.177, "b": 4.333, "c": 5.59, "beta": 101.08}, "sites": [["Y", "4i", 0.1724, 0, 0.8179], ["Y", "4i", 0.3898, 0, 0.7341], ["Pt", "2a", 0, 0, 0], ["Pt", "4i", 0.2307, 0, 0.3375], ["Pt", "4i", 0.4408, 0, 0.266], ["Zn", "2c", 0, 0, 0.5]], "relaxed_in": "r²SCAN", "before_relaxation": {"source": "a guess, made by putting other elements into another crystal's structure, and relaxing or resizing it with learned potentials", "space_group": "C2/m", "cell": {"a": 17.041, "b": 4.373, "c": 5.568, "beta": 100.37}, "sites": [["Y", "4i", 0.1718, 0, 0.815], ["Y", "4i", 0.3883, 0, 0.7325], ["Pt", "2a", 0, 0, 0], ["Pt", "4i", 0.2308, 0, 0.3345], ["Pt", "4i", 0.4417, 0, 0.2661], ["Zn", "2c", 0, 0, 0.5]]}}, "values": {"formation_energy_eV_per_atom": -1.228, "energy_above_hull_meV_per_atom": 7, "cohesive_energy_eV_per_atom": 5.86, "band_gap_eV": 0.0, "states_at_fermi_level_per_eV_per_atom": 0.45, "unenhanced_sommerfeld_coefficient_mJ_per_K2_per_mol_of_atoms": 1.07, "density_g_per_cm3": 11.36, "volume_Å3_per_atom": 20.41, "magnetic_order": "none", "formation_energy_with_spin_orbit_eV_per_atom": -1.194, "band_gap_with_spin_orbit_eV": 0.0, "states_at_fermi_level_with_spin_orbit_per_eV_per_atom": 0.44, "dimensions_of_bonding": 3, "is_polar": false, "nearest_neighbours_Å": {"Pt–Zn": 2.63, "Pt–Pt": 2.82, "Y–Pt": 2.88}, "neighbours": {"Y1": "7 Pt at 2.88 to 3.31 Å, 1 Zn at 3.15 Å and 7 Y at 3.62 to 3.85 Å", "Y2": "8 Pt at 2.91 to 3.17 Å, 2 Zn at 3.31 Å and 2 Y at 3.62 Å", "Pt1": "2 Zn at 2.79 Å, 4 Pt at 2.92 Å and 6 Y (4 at 3.07 and 2 at 3.31 Å)", "Pt2": "2 Pt at 2.82 Å and 7 Y at 2.88 to 3.17 Å", "Pt3": "2 Zn at 2.63 Å, 5 Y (2 at 2.89, 2 at 2.91 and 1 at 2.93 Å) and 3 Pt (2 at 2.92 and 1 at 2.99 Å)", "Zn": "6 Pt (4 at 2.63 and 2 at 2.79 Å) and 6 Y (2 at 3.15 and 4 at 3.31 Å)"}, "lowest_mixture_of_other_formulas": [{"formula": "YPt", "space_group": "Pnma", "share_of_atoms": 0.543, "formation_energy_eV_per_atom": -1.351, "structure_is_from": "the Materials Project"}, {"formula": "Y6Pt13Zn4", "space_group": "Im-3m", "share_of_atoms": 0.329, "formation_energy_eV_per_atom": -1.118, "structure_is_by_analogy": true}, {"formula": "YPtZn", "space_group": "Pnma", "share_of_atoms": 0.129, "formation_energy_eV_per_atom": -1.04, "structure_is_by_analogy": true}], "energy_above_that_mixture_meV_per_atom": 7}, "notes_on_the_results": {"notes": ["The relaxed crystal is itself among the listed phases, one built by analogy with a form of Y₄PdPt₅.", "No lower state came from starting with parallel or opposed spins."]}, "run_times": {"relaxation_and_ground_state": ["The learned potential PET-MAD, first guess at the structure, which DFT may not use (10 atoms): 13 s on 4 vCPUs (AMD EPYC).", "Our DFT code, r²SCAN single point, 4 runs (10 atoms): from 9 s (48 k-points, spin-polarised) to 11 s (160 k-points, light settings) on 4 vCPUs (AMD EPYC), summing to 38 s.", "Our DFT code, r²SCAN single point, 9 runs: from 9 s (10 atoms, 160 k-points, spin-polarised, light settings) to 21 s (20 atoms, 96 k-points, spin-polarised, light settings) on 16 vCPUs (AMD EPYC), summing to 2.0 min.", "Our DFT code, r²SCAN relaxation (10 atoms, 216 k-points, 6 steps): 16 s on 16 vCPUs (AMD EPYC).", "Our DFT code, r²SCAN single point with band energies (10 atoms, 240 k-points, bands at 311 k-points): 15 s on 16 vCPUs (AMD EPYC).", "Our DFT code, r²SCAN single point with density of states (10 atoms, 120 k-points, 960-point k-mesh for the density of states): 11 s on 16 vCPUs (AMD EPYC).", "Our DFT code, r²SCAN+SOC single point with density of states (10 atoms, 120 k-points, 960-point k-mesh for the density of states): 42 s on 16 vCPUs (AMD EPYC).", "Together these used 58 vCPU-minutes."]}}